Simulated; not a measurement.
{"formula": "CaCoHf2N4", "space_group": "Cmcm", "property": "magnetic ground state among collinear orders", "method": {"name": "r²SCAN", "program": "dft", "known_error": "On insulators without a U in our tests, it told rightly whether a magnet has a net moment or is an antiferromagnet in 124 of 135, missed measured ordered moments by 0.4 μB on average, and gave an order to 9 of 22 that really have none. Its competing phases and elements may have used any of our builds. Put on one zero, their energies agreed within 0.13 meV per atom in nine of ten, but about one magnetic run in fifty ended in another state."}, "notes": ["The moments are spins alone, and a site's is that within a sphere whose radius is about 0.4 of its atom's shortest bond.", "A label such as N3 counts that element's sites, in the structure's order.", "The values with spin–orbit coupling rest on a further run, with no atom moved and the spins started along c. All the others leave it out.", "r²SCAN puts the magnetic metals Cr, Fe and Co too low in energy beside many of their compounds, so this crystal's energy above the hull may be too high."], "caution": "Some of these results are doubtful; see the notes after them.", "values": {"magnetic_order": "antiferromagnetic", "kind_of_order_is_decided_in_this_method": true, "net_moment_μB_per_formula_unit": 0.0, "site_moments_μB": {"Co": [1.85, -1.85], "N3": [0.08, -0.08]}, "with_spin_orbit": {"sizes_of_spin_moments_μB": {"Co": 1.84}}, "without_it_on_the_same_k_points": {"sizes_of_spin_moments_μB": {"Co": 1.85}}, "list_of_orders": [{"order": "the ground state's order (spins opposed in all of the Co–Co pairs at 3.24 Å, half at 5.67 Å and all at 6.62 Å)", "energy_meV_per_magnetic_atom": -149}, {"order": "spins opposed in all of the Co–Co pairs at 3.24 Å, half at 5.67 Å and none at 6.62 Å", "energy_meV_per_magnetic_atom": -147}, {"order": "spins opposed in all of the Co–Co pairs at 3.24 Å, half at 5.67 Å and half at 6.62 Å", "energy_meV_per_magnetic_atom": -143}, {"order": "spins opposed in half of the Co–Co pairs at 3.24 Å, 3/4 at 5.67 Å and none at 6.62 Å", "energy_meV_per_magnetic_atom": -99}, {"order": "parallel spins", "energy_meV_per_magnetic_atom": 0}]}, "structure": {"cell": {"a": 3.224, "b": 10.875, "c": 11.134}, "sites": [["Ca", "4c", 0, 0.1049, 0.25], ["Co", "4c", 0, 0.8409, 0.25], ["Hf", "8f", 0, 0.3666, 0.051], ["N", "4a", 0, 0, 0], ["N", "4c", 0, 0.4373, 0.25], ["N", "8f", 0, 0.2616, 0.6088]], "relaxed_in": "r²SCAN", "starting_structure": "a calculated one from the Alexandria database"}, "ground_state": {"method": "r²SCAN", "program": "dft", "energy_above_hull_meV_per_atom": 53}, "notes_on_the_results": {"notes": ["By their coarse meshes of k-points, the list's energies can be several meV off.", "Spins are opposed in all of the Co–Co pairs at 3.22 Å. The spins form (110) layers 1.0 to 2.1 Å apart, two up and two down.", "This is the lowest state found from 12 collinear starts. The list's distances and energies, per Co, are from rougher runs with fewer k-points, on the structure relaxed from parallel spins. With the two compared states relaxed and with the full k-points, this state lies 169 meV per Co below parallel spins. The list leaves out further states, from −96 up. In the list, the state at 0 is a metal.", "In its magnetic order, a distortion shifts atoms by up to 0.01 Å, which is averaged out in the structure that is given.", "Without a U, the gap in r²SCAN of a compound with moments on an open d shell can be several times too narrow."]}}